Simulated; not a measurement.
{"formula": "IrGe4", "space_group": "Ccce", "property": "Mössbauer parameters", "of": {"nucleus": "193Ir"}, "method": {"name": "r²SCAN", "program": "dft", "known_error": "These runs use's own PAW data, which differ from the ground state's."}, "notes": ["Spin–orbit coupling is left out, which can move the gradients at and beside Ir. In our tests it moved some heavy elements' by next to nothing, and Bi's in Bi₂Se₃ by over half."], "caution": "The crystal's structure or ground state is in some doubt; see the notes after the results.", "structure": {"origin_choice": 2, "cell": {"a": 6.006, "b": 9.626, "c": 5.993}, "sites": [["Ir", "4a", 0, 0.25, 0.25], ["Ge", "16i", 0.1592, 0.1253, 0.5968]], "relaxed_in": "r²SCAN", "starting_structure": "a guess, made by putting other elements into a known structure and scaling its cell"}, "values": {"sites": {"Ir": {"isomer_shift_mm_per_s": 0.13, "quadrupole_splitting_mm_per_s": 2.63, "Vzz_1e21_V_per_m2": 16.6, "asymmetry": 0.38, "Vzz_axis": "along b"}}}, "ground_state": {"method": "r²SCAN", "program": "dft", "energy_above_hull_meV_per_atom": 139, "magnetic_order": "none"}, "notes_on_the_results": {"notes": ["The parameters are for atoms at rest. Velocities are for the γ ray of 73 keV. The splitting has the sign of eQVzz, for the ground level's tabulated quadrupole moment Q of +751 mb (Stone, IAEA, INDC(NDS)-0833, 2021).", "By Löwdin's projections in the DFT code, Ir's d orbitals hold 8.02 electrons, and dxy + dx²−y² − (dxz + dyz)/2 − dz² is −0.22, with z along the axis of Vzz. These counts move charge from anions to cations, so they compare only between sites with like neighbours, and to about 0.03 electron. A positive imbalance makes Vzz more positive, but uneven p orbitals, which aren't counted, often outweigh it.", "The isomer shift is against Ir metal, from the density at the nucleus by a straight line that is fitted to the measured shifts of 7 sites. So few sites make the known error itself unsure, and five of them are complex ions, which we calculated in salts of our own choice.", "The remaining notes are on the crystal's structure and ground state.", "Another structure of this formula, one from the Materials Project in space group P3_121, lies 101 meV per atom below the crystal."]}, "run_times": {"this_property": ["r²SCAN single point with electric field gradients (10 atoms, 2,400 k-points): 70 s on 4 vCPUs (Intel Xeon).", "r²SCAN single point with electric field gradients on a coarser k-mesh as a check (10 atoms, 11×11×11 k-mesh): 42 s on 4 vCPUs (Intel Xeon).", "r²SCAN single point (10 atoms, 480 k-points): 37 s on 4 vCPUs (AMD EPYC).", "Together these used 9.9 vCPU-minutes."]}}